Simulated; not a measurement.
{"formula": "PdCrO4", "space_group": "I4_1md", "property": "orbital make-up of the electronic states", "method": {"name": "r²SCAN, with Löwdin's projections of the states", "program": "our DFT code", "known_error": "In our tests on 61 crystals, our DFT code and VASP agreed within 0.05 eV on a centre and 1 point on a share nine times in ten, but another choice of orbitals often changes a share by 10 to 60% of itself, and typically moves a centre by 0.1 eV, or by 0.3 for an early metal's d and 0.7 for a metal's p."}, "notes": ["Our DFT code projects the states on free atoms' orbitals, made orthogonal by Löwdin's method, and our own script averages over energy, so counts and shares are approximate.", "A shell's centre is the mean energy of the middle 80% of its filled states, over all its element's atoms, and its marks are the means around their 10% and 90% points. Its count includes its share of the bonds, so a formally empty shell has one too.", "What a shell has below the lowest energy that is counted, as in the 2s bands of N, O and F, is left out, so its count can be short.", "Energies are from the Fermi level, and states are counted down to −12 eV. A shell may have gaps between its marks, so its centre is a mean and needn't be a level. Weight in a distant band can pull a mark far out, and the centre too.", "Densities of states are of both spins, and are converged to about 5%, except beside narrow peaks and in dips. Those at the Fermi level are averaged over about 0.1 eV, so beside a steep edge they take in its tail.", "The rest of the states lies in shells that aren't named, such as most elements' outer s, or in no orbital, as between the atoms. Most metals' empty p shells aren't projected on, so their neighbours' counts and shares take in part of that weight.", "The remaining notes are on the crystal's structure and ground state.", "Without a U, r²SCAN can turn an insulating oxide or halide with moments into a metal.", "r²SCAN can give a metal moments that are too large, or that the real one lacks, and can choose the wrong order."], "caution": "The crystal's structure or ground state is in some doubt; see the notes after the results.", "structure": {"cell": {"a": 6.316, "c": 6.012}, "sites": [["Pd", "4a", 0, 0, 0], ["Cr", "4a", 0, 0, 0.4937], ["O", "8b", 0, 0.3005, 0.5061], ["O", "8b", 0, 0.3096, 0.9893]], "relaxed_in": "r²SCAN", "starting_structure": "a calculated one from the Alexandria database"}, "values": {"filled_shells": {"Pd 4d": {"electrons_per_atom": 7.8, "centre_eV": -4.73, "lower_mark_eV": -7.4, "upper_mark_eV": -1.6}, "Cr 3d": {"electrons_per_atom": 4.0, "centre_eV": -3.43, "lower_mark_eV": -6.7, "upper_mark_eV": -0.8}, "O 2p": {"electrons_per_atom": 4.8, "centre_eV": -4.09, "lower_mark_eV": -7.0, "upper_mark_eV": -1.3}}, "states_at_the_fermi_level_per_eV_per_atom": 0.2, "mean_states_per_eV_per_atom_in_ranges_from_the_fermi_level": {"−1.5 to 0 eV": 0.48, "−0.3 to 0 eV": 0.23, "0 to 0.3 eV": 0.24, "0 to 1.5 eV": 0.33}, "shares_at_the_fermi_level_percent": {"O 2p": 51, "Cr 3d": 37, "Pd 4d": 8, "the rest": 3}, "states_at_the_fermi_level_per_eV_per_atom_of_its_element": {"Pd 4d": 0.1, "Cr 3d": 0.46, "O 2p": 0.16}}, "ground_state": {"method": "r²SCAN", "program": "our DFT code", "energy_above_hull_meV_per_atom": 33, "magnetic_order": "ferromagnetic"}, "notes_on_the_results": {"notes": ["Within 1.5 eV of the Fermi level the density of states, per eV and atom and averaged over about 0.1 eV, is highest (0.90) at −1.45 eV. Within 1.5 eV of the Fermi level it is lowest (0.18) at +1.35 eV.", "The remaining notes are on the crystal's structure and ground state.", "Another structure of this formula, one built by analogy with a form of NiCrO₄, in space group Cmcm, lies 11 meV per atom below the crystal."]}, "run_times": {"this_property": ["Our DFT code, r²SCAN single point with density of states (12 atoms, 8×8×8 k-mesh, 15×15×15 k-mesh for the density of states, spin-polarised): 54 s on 16 vCPUs (AMD EPYC)."]}}